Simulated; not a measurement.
{"material": "amorphous Al₀.₉Ge₀.₁O₁.₅₅ on SiGe₃", "family": "amorphous insulators on silicon, germanium and other cubic channels", "design": {"channel": "SiGe3", "host": "Al", "guest": "Ge", "share": 0.1, "nitrogen": 0}, "what": "one cell of amorphous Al₀.₉Ge₀.₁O₁.₅₅", "formula": "Al44Ge5O76", "method": "Quenched from the melt with the learned potential PET-MAD, which also gave the vibrations, and relaxed with its cell in r²SCAN (our DFT code). The gap with vibrations is from one snapshot, so its difference from the gap at rest is noisy. A gap is at Γ. It passes over one filled level for every 20 anions, and up to as many empty ones that are spread over fewer than ten atoms. Our DFT code is version 0.2.0, and VASP is version 6.6.1, in our patched build r10. PET-MAD gives forces in two ways, as the gradient of its energy and by a quicker direct prediction, which needn't agree with it. This cell was quenched with the gradient, and the glasses in the method's own check against measurements with the direct forces. The optical permittivity is from r²SCAN in VASP.", "check_against_measurements": {"summary": "This method failed its check, against internal photoemission from one group on 12 channels and photoemission from seven groups on silicon. Between channels, a change in the insulator's conduction edge over the channel's valence edge was 0.68 eV off (root mean square), where 0.5 was allowed and predicting no change gives 0.70. A change of insulator was 0.69 eV off for electrons, against 0.64, and 0.87 for holes, against 0.92. Without silica, both were about twice as far off as predicting no change. Against internal photoemission, the conduction edges of insulators other than silica lay 0.5 eV too low on silicon, on average, and 0.5 eV too high on germanium. Barriers for holes were 0.7 eV too high on average, and Al₂O₃'s and HfO₂'s on silicon 0.9 to 2.3 eV too high. Nine of the alloy channels weren't compared, SiGe among them. The channel's gap, which the barrier for electrons subtracts, is unchecked, as are the density, the permittivity and the bonds.", "properties": {}}, "caveats": ["By our own rule, a cell is partly crystallised if its cations' strongest Bragg peak is over half a perfect crystal's. Glassy ones have 0.15 to 0.4 of it, and some lie between.", "The hybrid's gaps of these glasses can miss those of real films by about 2 eV either way. Silica's is 9.9 eV against a measured 8.9 (Afanas'ev and Stesmans, 2000)."], "quench_ps": 14.7, "partly_crystallised": false, "density_g_cm3": 3.147, "optical_permittivity_zz": 2.691, "gap_ev": {"r2scan": 4.394, "hse06": 5.504, "dielectric_dependent_pbe0": 7.492, "dielectric_dependent_pbe0_with_vibrations": 7.157}, "cations": {"Al": {"anions_around": 4.409, "median_bond_angstrom": 1.798}, "Ge": {"anions_around": 4.4, "median_bond_angstrom": 1.764}}, "largest_force_left_ev_angstrom": 0.042, "structure_from_learned_potential": {"lattice_angstrom": [[11.349, 0.0, 0.0], [0.0, 11.349, 0.0], [0.0, 0.0, 11.349]], "sites_fractional": [["O", 0.4551, 0.0979, 0.9286], ["O", 0.2073, 0.5178, 0.8745], ["O", 0.1247, 0.7585, 0.7486], ["O", 0.8941, 0.6795, 0.1404], ["O", 0.4694, 0.7184, 0.5383], ["O", 0.3983, 0.4707, 0.4606], ["O", 0.1461, 0.9665, 0.8666], ["Al", 0.7278, 0.6778, 0.7841], ["O", 0.0014, 0.6212, 0.3695], ["O", 0.0136, 0.146, 0.9723], ["O", 0.2815, 0.5798, 0.6323], ["O", 0.2001, 0.0099, 0.2868], ["O", 0.3522, 0.7004, 0.7945], ["O", 0.4328, 0.1425, 0.6993], ["Al", 0.8709, 0.0529, 0.7493], ["O", 0.8653, 0.2012, 0.7969], ["Al", 0.2411, 0.1163, 0.189], ["Al", 0.02, 0.9887, 0.9539], ["Ge", 0.4047, 0.5318, 0.3142], ["Al", 0.2687, 0.4536, 0.5481], ["O", 0.3542, 0.9351, 0.8249], ["Al", 0.0155, 0.5496, 0.5177], ["Al", 0.6858, 0.5888, 0.3177], ["Al", 0.3298, 0.4328, 0.9262], ["Al", 0.0875, 0.5096, 0.9766], ["Ge", 0.7283, 0.9611, 0.957], ["Al", 0.1298, 0.7577, 0.0783], ["O", 0.8638, 0.7639, 0.7921], ["O", 0.3378, 0.083, 0.4734], ["Al", 0.723, 0.2278, 0.7358], ["Al", 0.7519, 0.4608, 0.9514], ["Al", 0.9791, 0.801, 0.6922], ["O", 0.7426, 0.087, 0.6621], ["O", 0.6128, 0.4912, 0.8705], ["Al", 0.4071, 0.3059, 0.143], ["Ge", 0.3827, 0.7711, 0.4158], ["Al", 0.2907, 0.0569, 0.9051], ["O", 0.4807, 0.8625, 0.3446], ["O", 0.8722, 0.9835, 0.8862], ["O", 0.0716, 0.9551, 0.4432], ["Al", 0.5775, 0.1774, 0.9844], ["O", 0.2479, 0.316, 0.618], ["Al", 0.5775, 0.821, 0.5991], ["O", 0.1415, 0.2332, 0.1643], ["Ge", 0.5328, 0.3966, 0.5371], ["O", 0.9089, 0.8385, 0.3195], ["Al", 0.7663, 0.5258, 0.5427], ["O", 0.9851, 0.6019, 0.9069], ["O", 0.2288, 0.1914, 0.8486], ["O", 0.2721, 0.8447, 0.4856], ["Al", 0.4331, 0.6361, 0.6722], ["Al", 0.9215, 0.5337, 0.777], ["O", 0.1118, 0.5991, 0.1039], ["Al", 0.7142, 0.3525, 0.1607], ["Al", 0.1127, 0.2819, 0.5121], ["O", 0.7689, 0.4603, 0.2755], ["O", 0.6639, 0.4889, 0.0844], ["O", 0.8486, 0.0654, 0.444], ["O", 0.0001, 0.4297, 0.2404], ["Al", 0.0998, 0.3157, 0.2828], ["O", 0.7804, 0.8405, 0.0391], ["O", 0.8905, 0.4479, 0.4953], ["Al", 0.901, 0.7274, 0.4242], ["Al", 0.9816, 0.0487, 0.5259], ["O", 0.4112, 0.5439, 0.9941], ["O", 0.6902, 0.7427, 0.2661], ["O", 0.7694, 0.6468, 0.4448], ["O", 0.4012, 0.3577, 0.8121], ["Al", 0.8252, 0.0878, 0.2825], ["Al", 0.3574, 0.2157, 0.3898], ["O", 0.6385, 0.3285, 0.6507], ["O", 0.9605, 0.0367, 0.2157], ["O", 0.6254, 0.2546, 0.8544], ["O", 0.1285, 0.448, 0.4853], ["O", 0.6423, 0.4733, 0.4663], ["Al", 0.2301, 0.98, 0.4356], ["O", 0.9484, 0.9559, 0.6541], ["O", 0.6927, 0.0864, 0.0339], ["Al", 0.3196, 0.2449, 0.7373], ["O", 0.0609, 0.16, 0.5877], ["Al", 0.8804, 0.367, 0.3436], ["O", 0.6868, 0.8713, 0.4971], ["O", 0.7637, 0.6259, 0.9293], ["Al", 0.6333, 0.8722, 0.34], ["O", 0.3752, 0.1821, 0.2373], ["O", 0.6321, 0.9476, 0.8398], ["O", 0.3527, 0.4169, 0.2336], ["Al", 0.9208, 0.2778, 0.9318], ["O", 0.2531, 0.7688, 0.9825], ["Al", 0.1546, 0.2283, 0.9995], ["O", 0.0132, 0.8329, 0.0023], ["O", 0.8062, 0.3297, 0.0332], ["Al", 0.5703, 0.5784, 0.0022], ["O", 0.4673, 0.2647, 0.4897], ["O", 0.5581, 0.2815, 0.1043], ["Al", 0.5524, 0.3843, 0.7806], ["O", 0.3024, 0.3203, 0.0272], ["O", 0.7912, 0.2431, 0.2653], ["O", 0.5912, 0.0813, 0.4576], ["O", 0.4979, 0.49, 0.6626], ["O", 0.0449, 0.5385, 0.6822], ["O", 0.2342, 0.0777, 0.0449], ["O", 0.8604, 0.4113, 0.8449], ["O", 0.9973, 0.2691, 0.3921], ["Al", 0.8072, 0.8141, 0.1943], ["Al", 0.2319, 0.8388, 0.8339], ["O", 0.5102, 0.9518, 0.6406], ["Al", 0.1779, 0.6079, 0.7445], ["Al", 0.7164, 0.0284, 0.5185], ["O", 0.0586, 0.3586, 0.9705], ["Al", 0.4905, 0.0069, 0.7931], ["O", 0.3173, 0.657, 0.3336], ["O", 0.9678, 0.7155, 0.5624], ["O", 0.7922, 0.568, 0.6886], ["Al", 0.8886, 0.7225, 0.975], ["O", 0.7285, 0.9633, 0.2556], ["O", 0.5969, 0.7163, 0.7118], ["Ge", 0.0456, 0.9279, 0.2843], ["Al", 0.4735, 0.0866, 0.5567], ["Al", 0.3885, 0.6964, 0.9481], ["O", 0.5324, 0.7258, 0.9852], ["O", 0.2147, 0.2711, 0.3872], ["Al", 0.9984, 0.5859, 0.2178], ["O", 0.5406, 0.5734, 0.2725], ["O", 0.1204, 0.8109, 0.2199]]}, "structure_after_r2scan": {"lattice_angstrom": [[11.313, 0.045, -0.271], [0.045, 11.312, -0.159], [-0.271, -0.159, 11.416]], "sites_fractional": [["O", 0.4506, 0.0984, 0.9309], ["O", 0.209, 0.5179, 0.8771], ["O", 0.122, 0.7569, 0.7475], ["O", 0.8993, 0.6788, 0.1345], ["O", 0.4584, 0.7175, 0.5388], ["O", 0.3995, 0.4773, 0.4794], ["O", 0.1411, 0.968, 0.8644], ["Al", 0.7317, 0.6852, 0.7703], ["O", 0.0072, 0.6214, 0.3697], ["O", 0.013, 0.1504, 0.975], ["O", 0.2768, 0.5816, 0.6392], ["O", 0.1934, 0.0051, 0.2764], ["O", 0.3511, 0.7058, 0.8009], ["O", 0.4248, 0.1435, 0.7027], ["Al", 0.8768, 0.0554, 0.7483], ["O", 0.8638, 0.2044, 0.7994], ["Al", 0.24, 0.1113, 0.1871], ["Al", 0.0222, 0.992, 0.9561], ["Ge", 0.4199, 0.519, 0.3323], ["Al", 0.2678, 0.4538, 0.5537], ["O", 0.3476, 0.9389, 0.8175], ["Al", 0.0143, 0.5497, 0.5177], ["Al", 0.6924, 0.5831, 0.261], ["Al", 0.3346, 0.438, 0.9371], ["Al", 0.0903, 0.5125, 0.9741], ["Ge", 0.7324, 0.9646, 0.9519], ["Al", 0.134, 0.758, 0.0803], ["O", 0.8647, 0.7706, 0.7836], ["O", 0.3382, 0.0893, 0.4625], ["Al", 0.7169, 0.2194, 0.741], ["Al", 0.7586, 0.4765, 0.9649], ["Al", 0.9777, 0.8025, 0.6881], ["O", 0.744, 0.0823, 0.6607], ["O", 0.6102, 0.4813, 0.8996], ["Al", 0.4178, 0.2905, 0.1494], ["Ge", 0.3761, 0.7603, 0.4064], ["Al", 0.2866, 0.059, 0.9027], ["O", 0.475, 0.8451, 0.3354], ["O", 0.8731, 0.9867, 0.8835], ["O", 0.0749, 0.9642, 0.4388], ["Al", 0.5791, 0.1718, 0.983], ["O", 0.2457, 0.3191, 0.6238], ["Al", 0.5688, 0.8242, 0.5922], ["O", 0.1463, 0.2353, 0.1644], ["Ge", 0.5333, 0.3969, 0.556], ["O", 0.9069, 0.8353, 0.3185], ["Al", 0.7623, 0.5295, 0.5227], ["O", 0.9904, 0.6084, 0.9029], ["O", 0.2266, 0.1975, 0.8528], ["O", 0.2667, 0.8425, 0.4662], ["Al", 0.4297, 0.6414, 0.6771], ["Al", 0.9154, 0.5343, 0.7746], ["O", 0.1188, 0.5983, 0.1045], ["Al", 0.7209, 0.3241, 0.1637], ["Al", 0.1152, 0.2813, 0.5111], ["O", 0.7586, 0.4374, 0.2741], ["O", 0.6838, 0.5361, 0.1006], ["O", 0.8457, 0.0589, 0.4439], ["O", 0.9993, 0.4308, 0.2402], ["Al", 0.0984, 0.3147, 0.2825], ["O", 0.7862, 0.8438, 0.032], ["O", 0.8903, 0.4491, 0.4873], ["Al", 0.8976, 0.7215, 0.4157], ["Al", 0.9831, 0.0495, 0.5266], ["O", 0.4126, 0.5559, 0.0043], ["O", 0.6873, 0.7415, 0.2402], ["O", 0.7668, 0.638, 0.4144], ["O", 0.4012, 0.3589, 0.8241], ["Al", 0.8224, 0.0746, 0.2831], ["Al", 0.3649, 0.2287, 0.3814], ["O", 0.6326, 0.3259, 0.6669], ["O", 0.9504, 0.0217, 0.209], ["O", 0.6239, 0.2454, 0.8588], ["O", 0.1266, 0.4475, 0.4878], ["O", 0.636, 0.4574, 0.4737], ["Al", 0.2337, 0.9832, 0.4253], ["O", 0.9539, 0.9583, 0.6525], ["O", 0.6989, 0.0868, 0.0377], ["Al", 0.3156, 0.2484, 0.7438], ["O", 0.0577, 0.1671, 0.5887], ["Al", 0.8824, 0.3637, 0.3434], ["O", 0.6769, 0.8681, 0.4903], ["O", 0.7691, 0.632, 0.913], ["Al", 0.6274, 0.8581, 0.3288], ["O", 0.38, 0.1661, 0.2341], ["O", 0.6284, 0.9564, 0.837], ["O", 0.3986, 0.3758, 0.2772], ["Al", 0.9193, 0.2843, 0.9339], ["O", 0.253, 0.7769, 0.9863], ["Al", 0.155, 0.2317, 0.0017], ["O", 0.0173, 0.8372, 0.0046], ["O", 0.8049, 0.3379, 0.0372], ["Al", 0.5705, 0.5923, 0.0092], ["O", 0.4598, 0.2668, 0.506], ["O", 0.5679, 0.2792, 0.1058], ["Al", 0.5521, 0.3827, 0.7952], ["O", 0.3096, 0.3308, 0.0409], ["O", 0.7969, 0.2265, 0.2624], ["O", 0.5869, 0.0896, 0.4623], ["O", 0.4991, 0.4946, 0.6813], ["O", 0.0389, 0.5367, 0.6833], ["O", 0.2338, 0.08, 0.0414], ["O", 0.8592, 0.4199, 0.8546], ["O", 0.0, 0.2653, 0.3867], ["Al", 0.8059, 0.8175, 0.1868], ["Al", 0.23, 0.8397, 0.8337], ["O", 0.5038, 0.9566, 0.6351], ["Al", 0.1735, 0.6052, 0.7478], ["Al", 0.7127, 0.026, 0.514], ["O", 0.0602, 0.3624, 0.9727], ["Al", 0.4829, 0.0098, 0.7881], ["O", 0.3151, 0.6353, 0.3295], ["O", 0.9591, 0.714, 0.5589], ["O", 0.7884, 0.5693, 0.6754], ["Al", 0.8932, 0.7269, 0.9708], ["O", 0.7193, 0.9573, 0.2551], ["O", 0.5943, 0.7252, 0.7085], ["Ge", 0.0434, 0.9211, 0.2835], ["Al", 0.4695, 0.0974, 0.5567], ["Al", 0.3889, 0.7066, 0.954], ["O", 0.5339, 0.7386, 0.9883], ["O", 0.2172, 0.2754, 0.3872], ["Al", 0.009, 0.5891, 0.2175], ["O", 0.5402, 0.579, 0.2799], ["O", 0.1178, 0.7989, 0.2254]]}, "run_times": ["r²SCAN and HSE06 on the channel's crystal in our DFT code (8 atoms): 227 s on 16 vCPUs (AMD EPYC).", "melt and quench of the insulator on the channel with PET-MAD, 10 runs (252 atoms): 618 to 1,650 s each on 16 vCPUs (AMD EPYC, Intel Xeon).", "r²SCAN relaxation of the stack in our DFT code, 10 runs (252 atoms): 193 to 648 s each on 16 vCPUs (AMD EPYC, Intel Xeon).", "melt, quench and vibrations of the glass with PET-MAD, on its energy's gradient, 6 runs (125 atoms): 3,855 to 4,158 s each on 4 vCPUs (AMD EPYC).", "r²SCAN relaxation of the glass in our DFT code, 6 runs (125 atoms): 83 to 126 s each on 16 vCPUs (AMD EPYC).", "levels of the glass in our DFT code, once with HSE06 and twice with dielectric-dependent PBE0, 6 runs (125 atoms): 163 to 224 s each on 16 vCPUs (AMD EPYC)."]}